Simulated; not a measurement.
{"formula": "Cs4OsO6", "space_group": "R-3c", "property": "orbital make-up of the electronic states", "method": {"name": "r²SCAN, with Löwdin's projections of the states", "program": "our DFT code", "known_error": "In our tests on 61 crystals, our DFT code and VASP agreed within 0.05 eV on a centre and 1 point on a share nine times in ten, but another choice of orbitals often changes a share by 10 to 60% of itself, and typically moves a centre by 0.1 eV, or by 0.3 for an early metal's d and 0.7 for a metal's p."}, "notes": ["Our DFT code projects the states on free atoms' orbitals, made orthogonal by Löwdin's method, and our own script averages over energy, so counts and shares are approximate.", "A shell's centre is the mean energy of the middle 80% of its filled states, over all its element's atoms, and its marks are the means around their 10% and 90% points. Its count includes its share of the bonds, so a formally empty shell has one too.", "What a shell has below the lowest energy that is counted, as in the 2s bands of N, O and F, is left out, so its count can be short.", "Energies are from the valence-band top, and states are counted down to −12 eV, or −17 for Cs 5p. A shell may have gaps between its marks, so its centre is a mean and needn't be a level. Weight in a distant band can pull a mark far out, and the centre too.", "The shares of the highest filled and the lowest empty state are means over any states that are degenerate with them. Those within 0.3 eV can differ, since a flatter band nearby can outweigh that state.", "The rest of the states lies in shells that aren't named, such as most elements' outer s, or in no orbital, as between the atoms. Most metals' empty p shells aren't projected on, so their neighbours' counts and shares take in part of that weight.", "The empty d shell of Cs isn't projected on, so the other atoms' shares take in part of that weight.", "These states are calculated without spin–orbit coupling, which would split Cs 5p and Os 5d.", "The remaining notes are on the crystal's structure and ground state.", "The gap in r²SCAN is typically 20 to 30% too narrow, by our tests.", "With spin–orbit coupling a gap in r²SCAN is usually too narrow, so it needn't be nearer the real one than the gap without."], "structure": {"cell": {"a": 10.968, "c": 14.227}, "sites": [["Cs", "6a", 0, 0, 0.25], ["Cs", "18e", 0.3603, 0, 0.25], ["Os", "6b", 0, 0, 0], ["O", "36f", 0.0116, 0.144, 0.4244]], "relaxed_in": "r²SCAN", "starting_structure": "a calculated one from the Alexandria database"}, "values": {"filled_shells": {"Cs 5p": {"electrons_per_atom": 5.9, "centre_eV": -7.18, "lower_mark_eV": -7.8, "upper_mark_eV": -6.2}, "Os 5d": {"electrons_per_atom": 4.6, "centre_eV": -4.9, "lower_mark_eV": -6.2, "upper_mark_eV": -4.4}, "O 2p": {"electrons_per_atom": 4.9, "centre_eV": -1.65, "lower_mark_eV": -5.2, "upper_mark_eV": -0.1}}, "shares_within_0.3_eV_of_the_valence_band_top_percent": {"O 2p": 97, "the rest": 3}, "shares_within_0.3_eV_of_the_conduction_band_bottom_percent": {"O 2p": 51, "Os 5d": 41, "the rest": 7}, "shares_of_the_highest_filled_state_percent": {"O 2p": 97, "the rest": 3}, "shares_of_the_lowest_empty_state_percent": {"O 2p": 48, "Os 5d": 43, "the rest": 9}}, "ground_state": {"method": "r²SCAN", "program": "our DFT code", "energy_above_hull_meV_per_atom": 0, "magnetic_order": "none"}, "notes_on_the_results": {"notes": ["The highest energy at which Cs 5p holds most of the states is −6.62 eV, and the next band begins 1.35 eV above that."]}, "run_times": {"this_property": ["Our DFT code, r²SCAN single point with density of states (22 atoms, 4×4×4 k-mesh, 7×7×7 k-mesh for the density of states): 30 s on 16 vCPUs (Intel Xeon)."]}}